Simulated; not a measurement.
{"formula": "VFe", "space_group": "Pm-3m", "property": "surface energy and work function", "of": {"face": "(1 1 1)", "terminations": ["Fe, with V at 0.85 Å beneath it as cut", "V, with Fe at 0.85 Å beneath it as cut"]}, "method": {"name": "r²SCAN on a slab", "program": "dft", "known_error": "In our r²SCAN tests on four faces of Fe and Ni, work functions were 0.25 to 1.0 eV too low, and Fe's mean surface energy matched measurement; other magnets' are untested."}, "notes": ["The slab was started in the crystal's magnetic order, and no other was tried at the face.", "The surface stress is rough: in our test on one face of a metal, it went from 0.8 to 1.9 N/m with the mesh and the thickness.", "The moments are sizes, for each element's outermost atoms, however deep those lie. Each is within a sphere whose radius is about 0.4 of its atom's shortest bond, so a change in that bond at the face changes the value by that alone.", "The cut breaks 40.2 V–Fe (2.54 Å), 20.1 Fe–Fe (2.94 Å) and 20.1 V–V (2.94 Å) bonds per nm², for the two new faces together.", "The slab's two sides differ, so its energy and stress are their means, and any pair of numbers is in the order of the terminations.", "The slab is bare and stoichiometric. A learned potential (PET-OMat) chose its cut and starting positions, from which r²SCAN relaxed it, with its middle held. A reconstruction may have been missed, and no other thickness was tried.", "The remaining notes are on the crystal's structure and ground state.", "r²SCAN puts the magnetic metals Cr, Fe and Co too low in energy beside many of their compounds, so one that has been made can seem unstable, most of all where that element is among its competing phases.", "r²SCAN can give a metal moments that are too large, or that the real one lacks, and can choose the wrong order."], "caution": "The crystal's structure or ground state is in some doubt; see the notes after the results.", "structure": {"cell": {"a": 2.935}, "sites": [["V", "1a", 0, 0, 0], ["Fe", "1b", 0.5, 0.5, 0.5]], "relaxed_in": "r²SCAN", "starting_structure": "a measured one from the Crystallography Open Database", "slab": {"atoms": 14, "thickness_A": 11.9, "surface_cell": {"a": 4.15, "b": 4.15, "gamma": 60.0}}}, "values": {"mean_surface_energy_J_per_m2": 2.65, "work_function_eV": [4.02, 3.63], "mean_tensile_surface_stress_averaged_over_directions_N_per_m": 1.0, "outer_atoms_move_out_from_slab_middle_A": [{"Fe": -0.18}, {"V": -0.08}], "moment_within_spheres_of_topmost_atoms_μB": [{"Fe": 2.78, "V": 1.88}, {"Fe": 2.43, "V": 2.12}], "their_moment_within_spheres_in_the_crystal_μB": [{"Fe": 2.46, "V": 1.3}, {"Fe": 2.46, "V": 1.3}]}, "ground_state": {"method": "r²SCAN", "program": "dft", "energy_above_hull_meV_per_atom": 55, "magnetic_order": "ferrimagnetic"}, "notes_on_the_results": {"notes": ["Another cut of this face gives 2.81 J/m².", "The remaining notes are on the crystal's structure and ground state.", "Learned potentials relaxed some other structures of this formula and put them higher, and DFT didn't calculate them, so one may still be lower."]}, "run_times": {"this_property": ["The learned potential PET-OMat, first guess at the structure, which DFT may not use (2 atoms): 8 s on 4 vCPUs (AMD EPYC).", "The learned potential PET-OMat, screening and relaxations of candidate slabs, 3 runs (at most 96 atoms): from 20 s (1 face) to 39 s (7 faces) on 16 vCPUs, summing to 86 s.", "r²SCAN relaxation in a fixed cell (14 atoms, 117 k-points, spin-polarised, cell with vacuum, 6 steps): 87 s on 4 vCPUs (AMD EPYC 9R45).", "r²SCAN relaxation in a fixed cell, 3 runs (spin-polarised, cell with vacuum): from 22 s (10 atoms, 169 k-points, 5 steps) to 2.2 min (28 atoms, 54 k-points, 6 steps) on 16 vCPUs (AMD EPYC), summing to 3.1 min.", "r²SCAN single point, 5 runs (spin-polarised): from 20 s (2 atoms, 8,303 k-points) to 2.7 min (14 atoms, 266 k-points, cell with vacuum) on 4 vCPUs, summing to 6.0 min.", "r²SCAN single point, 3 runs (spin-polarised, cell with vacuum): from 25 s (10 atoms, 361 k-points) to 1.7 min (28 atoms, 112 k-points) on 16 vCPUs (AMD EPYC), summing to 2.7 min.", "Together these used 2.4 vCPU-hours.", "These runs were for 4 cuts of its faces together."]}}